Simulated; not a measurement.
{"material": "amorphous Si₇₇Ge₁₈Al₅ oxide", "family": "silicate glasses and oxynitrides", "design": {"base": "Si", "second": "Al", "second_percent": 5, "third": "Ge", "third_percent": 18, "fourth": null, "fourth_percent": 0, "nitrogen": 0}, "nominal_atomic_percent": {"Al": 1.68, "Ge": 6.05, "O": 66.39, "Si": 25.88}, "method": "One cell of this glass, which learned potentials quenched from the melt and DFT then relaxed. One cell's values scatter about the glass's. Springs kept the hot anions from pairing. So fast a quench leaves more disorder than a real glass has, and the composition may really crystallise or unmix. VASP then calculated the cells in r²SCAN+rVV10 at one k-point, without spin. A cell counts as relaxed if no force is over 0.15 eV/Å. A learned potential proposes how the ions follow a strain or a field, and directions in which it slides are pinned. That can leave one cell's modulus a fifth too high. The moduli are Voigt's averages, an upper bound. Neighbours are counted within 1.32 times the cation's usual distance to its three nearest anions, and their means are over the cations. The mean bond length averages each kind of bond's median. The formation energy is from the elements' crystals and molecules, whose runs had their own cutoff and k-meshes, with no correction. The electrons' responses are plain r²SCAN's. The spectrum is of independent electrons on a finer mesh, with the empty bands raised by HSE06's shift. Tauc's line is fitted where α is 30,000 to 100,000 per cm, and no gap is given where it ends well below the cells' lowest transitions. The index is at 633 nm, from ε∞ in a finite field, with that spectrum's dispersion.", "check_against_measurements": {"summary": "Against measurements on dense films and bulk glasses of oxides and oxynitrides, this method's mean error, and its root-mean-square error in a change, were: density 1% low and 5% (45 cases); Young's modulus 18% low and 21% (29 cases); index 1% high and 3% (34 cases); dielectric constant κ 3% low and 37% (76 cases); Tauc gap 13% low and 23% (31 cases, and 1 with no value). Over amorphous materials of all sorts, they were 1% high and 2% for 50 bond lengths, and 1% high and 13% for 53 coordination numbers. No formation energy or thermal conductivity was compared.", "properties": {"density": {"bar": "met", "least_change_taken_as_resolved": "12%"}, "Young's modulus": {"bar": "missed, with an error in a change of 21% (23% among films), against a bar of 11% and 64% for predicting no change", "least_change_taken_as_resolved": "26%"}, "refractive index": {"bar": "missed, with an error in a change of 4.1% among films, against a bar of 3.5% and 19% for predicting no change", "least_change_taken_as_resolved": "7%"}, "dielectric constant κ": {"bar": "missed, with an error in a change of 37% (45% among films), against a bar of 15% and 90% for predicting no change", "least_change_taken_as_resolved": "45%"}, "Tauc gap": {"bar": "missed, with an error in a change of 23%, against a bar of 9% and 39% for predicting no change", "least_change_taken_as_resolved": "26%"}, "mean bond length": {"bar": "missed, with an error in a change of 2.7% among films, against a bar of 2% and 22% for predicting no change", "least_change_taken_as_resolved": "4%"}, "mean coordination number": {"bar": "missed, with an error in a change of 13% (15% among films), against a bar of 10% and 69% for predicting no change", "least_change_taken_as_resolved": "17%"}}}, "atoms_in_the_cell": {"Al": 2, "Ge": 6, "O": 67, "Si": 26}, "density_g_per_cm3": 2.509, "youngs_modulus_gpa": 57.581, "mean_coordination": 4.0, "mean_bond_length_angstrom": 1.646, "formation_energy_ev_per_atom": -2.74, "static_dielectric_constant": 4.184, "refractive_index": 1.497, "tauc_gap_ev": 5.403, "bulk_modulus_gpa": 32.265, "shear_modulus_gpa": 23.941, "electronic_dielectric_constant": 2.213, "hse06_gap_between_levels_at_gamma_ev": 4.823, "failures": [], "structure_from_the_learned_potential": {"cubic_cell_side_angstrom": 11.522, "positions_angstrom": {"Al": [[10.93, 10.401, 3.551], [4.043, 5.936, 1.967]], "Ge": [[4.957, 2.174, 11.4], [11.029, 3.101, 1.852], [1.253, 10.321, 0.906], [1.472, 10.053, 8.517], [6.753, 3.284, 9.156], [8.377, 8.424, 3.575]], "O": [[6.931, 9.376, 3.782], [9.872, 1.838, 9.978], [4.533, 8.545, 8.463], [9.903, 1.248, 7.403], [2.613, 9.375, 1.365], [1.814, 5.342, 11.385], [7.033, 0.058, 2.376], [9.286, 8.972, 10.168], [5.223, 11.189, 4.41], [1.319, 2.831, 10.805], [3.361, 3.471, 3.945], [4.445, 7.584, 1.927], [8.672, 7.88, 5.238], [0.272, 9.175, 11.48], [0.429, 10.934, 2.244], [3.407, 6.91, 10.055], [0.534, 9.661, 4.7], [11.019, 1.681, 0.867], [9.751, 9.185, 2.951], [1.878, 0.227, 11.444], [1.034, 3.161, 2.68], [8.66, 11.193, 9.089], [5.065, 10.682, 7.062], [5.185, 5.363, 3.357], [0.046, 3.275, 7.548], [7.627, 4.592, 3.87], [3.597, 5.366, 5.71], [0.844, 1.188, 6.32], [4.342, 5.218, 0.402], [11.02, 4.344, 0.602], [7.594, 6.979, 2.788], [1.234, 5.624, 7.213], [7.812, 6.609, 7.404], [1.395, 9.048, 7.134], [11.368, 10.236, 9.095], [10.061, 5.385, 7.57], [6.764, 9.551, 9.05], [2.42, 9.347, 9.781], [1.223, 4.826, 4.749], [7.486, 10.385, 11.438], [3.199, 9.684, 5.325], [1.903, 7.376, 5.29], [2.762, 2.568, 7.631], [9.961, 0.331, 3.985], [7.991, 4.095, 6.461], [10.194, 11.094, 11.317], [9.655, 2.863, 2.858], [3.384, 4.413, 9.515], [3.69, 1.868, 10.006], [5.03, 10.107, 2.002], [8.362, 1.288, 0.515], [3.384, 0.73, 5.891], [5.274, 3.162, 8.222], [2.227, 0.084, 8.235], [0.087, 4.863, 9.554], [6.425, 6.547, 5.172], [10.446, 2.609, 5.252], [6.118, 3.32, 10.819], [5.691, 3.585, 5.256], [7.958, 2.116, 4.674], [7.851, 4.611, 9.009], [4.588, 8.978, 11.168], [7.583, 1.886, 8.605], [3.493, 2.251, 0.85], [2.505, 5.468, 2.571], [5.77, 0.717, 0.171], [6.499, 8.687, 6.615]], "Si": [[2.38, 1.718, 11.246], [4.169, 8.986, 1.235], [7.329, 3.544, 5.082], [1.98, 4.233, 3.429], [5.729, 9.403, 7.815], [9.511, 1.847, 4.152], [10.674, 9.792, 10.493], [6.772, 5.948, 3.713], [7.38, 7.465, 6.119], [2.298, 1.126, 6.999], [0.642, 4.342, 10.964], [7.194, 0.199, 0.779], [4.232, 10.892, 5.655], [4.441, 4.424, 4.671], [3.761, 3.066, 8.762], [9.034, 1.181, 8.744], [6.039, 10.551, 3.172], [0.013, 4.826, 7.942], [11.054, 2.078, 6.623], [3.291, 5.484, 10.747], [8.014, 9.988, 9.95], [3.76, 8.457, 9.878], [1.709, 8.99, 5.534], [8.469, 5.16, 7.591], [1.986, 5.845, 5.769], [9.868, 1.123, 11.444]]}}, "structure_relaxed_by_dft": {"cubic_cell_side_angstrom": 11.49, "positions_angstrom": {"Al": [[10.913, 10.371, 3.535], [4.041, 5.907, 1.966]], "Ge": [[4.93, 2.199, 11.39], [10.974, 3.09, 1.844], [1.26, 10.284, 0.894], [1.473, 10.04, 8.502], [6.745, 3.283, 9.147], [8.372, 8.387, 3.548]], "O": [[6.941, 9.357, 3.759], [9.878, 1.817, 9.928], [4.519, 8.502, 8.434], [9.865, 1.229, 7.354], [2.616, 9.329, 1.355], [1.794, 5.332, 11.373], [7.027, 0.086, 2.371], [9.254, 8.926, 10.148], [5.24, 11.173, 4.415], [1.299, 2.829, 10.763], [3.343, 3.439, 3.929], [4.457, 7.549, 1.899], [8.654, 7.848, 5.216], [0.279, 9.124, 11.449], [0.446, 10.913, 2.235], [3.399, 6.906, 10.079], [0.544, 9.635, 4.683], [10.995, 1.664, 0.868], [9.752, 9.145, 2.925], [1.862, 0.219, 11.385], [1.015, 3.159, 2.664], [8.637, 11.148, 9.063], [5.039, 10.669, 7.064], [5.172, 5.323, 3.345], [0.031, 3.267, 7.525], [7.613, 4.571, 3.883], [3.588, 5.336, 5.699], [0.839, 1.184, 6.286], [4.326, 5.154, 0.412], [10.958, 4.33, 0.595], [7.572, 6.951, 2.767], [1.239, 5.615, 7.205], [7.769, 6.596, 7.385], [1.412, 9.038, 7.117], [11.332, 10.203, 9.07], [10.033, 5.388, 7.528], [6.737, 9.517, 9.028], [2.424, 9.338, 9.764], [1.212, 4.806, 4.744], [7.457, 10.357, 11.413], [3.21, 9.663, 5.303], [1.913, 7.357, 5.273], [2.744, 2.587, 7.6], [9.934, 0.315, 3.974], [7.96, 4.071, 6.47], [10.169, 11.049, 11.288], [9.589, 2.839, 2.836], [3.355, 4.421, 9.479], [3.676, 1.878, 9.98], [5.025, 10.085, 2.013], [8.337, 1.296, 0.477], [3.378, 0.744, 5.872], [5.265, 3.172, 8.207], [2.215, 0.112, 8.225], [0.08, 4.866, 9.525], [6.393, 6.537, 5.148], [10.416, 2.612, 5.215], [6.117, 3.325, 10.811], [5.669, 3.556, 5.256], [7.925, 2.084, 4.682], [7.851, 4.609, 9.01], [4.603, 8.985, 11.134], [7.563, 1.877, 8.592], [3.454, 2.251, 0.863], [2.506, 5.46, 2.583], [5.736, 0.727, 0.169], [6.477, 8.682, 6.578]], "Si": [[2.358, 1.716, 11.211], [4.18, 8.964, 1.23], [7.305, 3.517, 5.09], [1.967, 4.217, 3.421], [5.708, 9.378, 7.792], [9.471, 1.829, 4.136], [10.643, 9.742, 10.469], [6.751, 5.922, 3.697], [7.353, 7.451, 6.094], [2.289, 1.141, 6.975], [0.62, 4.337, 10.935], [7.167, 0.215, 0.767], [4.233, 10.879, 5.643], [4.426, 4.391, 4.659], [3.747, 3.072, 8.735], [9.014, 1.165, 8.707], [6.044, 10.539, 3.168], [0.008, 4.819, 7.918], [11.017, 2.073, 6.589], [3.272, 5.464, 10.732], [7.986, 9.949, 9.927], [3.762, 8.444, 9.86], [1.723, 8.968, 5.515], [8.444, 5.155, 7.582], [1.983, 5.827, 5.758], [9.852, 1.113, 11.4]]}}, "run_times": ["melt and quench on the learned potential PET-MAD-S 1.6 (with VASP's single points, to correct its pressure), 6 runs (101 to 102 atoms): 7,217 to 15,304 s each on 4 vCPUs (AMD EPYC).", "r²SCAN+rVV10 relaxation in VASP, 6 runs (101 to 102 atoms): 653 to 1,237 s each on 16 vCPUs (AMD EPYC, Intel Xeon).", "r²SCAN response to a field in VASP, 4 runs (101 atoms): 1,212 to 2,055 s each on 16 vCPUs (AMD EPYC, Intel Xeon).", "r²SCAN+rVV10 force constants in VASP, 4 runs (101 atoms): 1,040 to 1,743 s each on 16 vCPUs (AMD EPYC, Intel Xeon).", "r²SCAN+rVV10 elastic constants in VASP, 6 runs (101 to 102 atoms): 1,796 to 2,832 s each on 16 vCPUs (AMD EPYC).", "HSE06 levels in VASP, 4 runs (101 atoms): 211 to 394 s each on 16 vCPUs (AMD EPYC, Intel Xeon).", "r²SCAN optical spectrum in VASP, 4 runs (101 atoms): 497 to 812 s each on 16 vCPUs (AMD EPYC).", "r²SCAN response to a field in VASP (again, by damped steps, as the Born charges had missed their sum rule) (101 atoms): 4,266 s on 16 vCPUs (AMD EPYC)."]}